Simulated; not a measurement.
{"formula": "Y3ScSn2C", "space_group": "Immm", "property": "relaxed structure and formation energy", "method": {"name": "r²SCAN", "program": "dft", "known_error": "On alloys and other crystals with few anions or none in our tests, it missed measured formation enthalpies by 0.05 eV per atom and volumes by 1.5% on average. Its competing phases and elements may have used any of our builds. Put on one zero, their energies agreed within 0.13 meV per atom in nine of ten, but about one magnetic run in fifty ended in another state."}, "notes": ["A learned potential took the relaxation's first steps, and DFT finished it. No distortion of lower symmetry was looked for, except any that an order of spins or orbitals brings, so the crystal may be unstable against one.", "The values with spin–orbit coupling rest on a further run, with no atom moved. All the others leave it out.", "The hull is built from a list of measured and predicted phases of these elements, in the same method. Most of those were relaxed by a learned potential and then loosely by DFT, which in a few left the potential's cell as it was.", "In our tests the cohesive energies of 22 transition metals missed by 0.4 eV per atom on average, and a compound carries its elements' errors in proportion.", "A label such as Y1 counts that element's sites, in the structure's order.", "Our list of phases has no other structure of this formula, so none was compared.", "r²SCAN puts grey tin, the reference for Sn, about 0.1 eV per atom too far below white tin, the metal (against the real difference in Mehl et al., arXiv:2010.07168). So a metal's formation energy can be about 0.1 eV too high for each Sn atom, as our fit to measured intermetallics also finds, with a wide scatter. That changes its energy above the hull only where elemental Sn is a competing phase."], "caution": "Some of these results are doubtful; see the notes after them.", "values": {"formation_energy_eV_per_atom": -0.888, "energy_above_hull_meV_per_atom": 12, "cohesive_energy_eV_per_atom": 5.25, "band_gap_eV": 0.0, "states_at_fermi_level_per_eV_per_atom": 0.06, "unenhanced_sommerfeld_coefficient_mJ_per_K2_per_mol_of_atoms": 0.13, "density_g_per_cm3": 5.41, "volume_Å3_per_atom": 24.6, "magnetic_order": "none", "formation_energy_with_spin_orbit_eV_per_atom": -0.89, "band_gap_with_spin_orbit_eV": 0.0, "states_at_fermi_level_with_spin_orbit_per_eV_per_atom": 0.05, "dimensions_of_bonding": 3, "is_polar": false, "nearest_neighbours_Å": {"Sc–C": 2.28, "Y–C": 2.38, "Y–Sn": 3.18}, "neighbours": {"Y1": "2 C at 2.38 Å (180° apart), 4 Sn at 3.18 Å, 4 Sc at 3.29 Å and 4 Y at 3.47 Å", "Y2": "1 C at 2.53 Å, 5 Sn (1 at 3.20 and 4 at 3.31 Å), 2 Sc at 3.40 Å and 2 Y at 3.47 Å", "Sc": "2 C at 2.28 Å (180° apart), 4 Sn at 3.25 Å and 8 Y (4 at 3.29 and 4 at 3.40 Å)", "Sn": "7 Y (2 at 3.18, 1 at 3.20 and 4 at 3.31 Å) and 2 Sc at 3.25 Å", "C": "2 Sc at 2.28 Å and 4 Y (2 at 2.38 and 2 at 2.53 Å) [CSc₂Y₄ octahedron]"}, "lowest_mixture_of_other_formulas": [{"formula": "Y4Sn2C", "space_group": "I4/mmm", "share_of_atoms": 0.5, "formation_energy_eV_per_atom": -0.835, "structure_is_from": "OQMD"}, {"formula": "Y2Sc2Sn2C", "space_group": "I4/mmm", "share_of_atoms": 0.5, "formation_energy_eV_per_atom": -0.966, "structure_is_from": "Alexandria"}], "energy_above_that_mixture_meV_per_atom": 12}, "structure": {"cell": {"a": 4.559, "b": 4.758, "c": 15.879}, "sites": [["Y", "2a", 0, 0, 0], ["Y", "4j", 0.5, 0, 0.3408], ["Sc", "2c", 0.5, 0.5, 0], ["Sn", "4j", 0.5, 0, 0.1393], ["C", "2d", 0.5, 0, 0.5]], "relaxed_in": "r²SCAN", "before_relaxation": {"source": "a calculated one from the Alexandria database", "space_group": "Immm", "cell": {"a": 4.568, "b": 4.77, "c": 15.921}, "sites": [["Y", "2a", 0, 0, 0], ["Y", "4j", 0.5, 0, 0.3411], ["Sc", "2c", 0.5, 0.5, 0], ["Sn", "4j", 0.5, 0, 0.1394], ["C", "2d", 0.5, 0, 0.5]]}}, "notes_on_the_results": {"notes": ["The states at the Fermi level are averaged over about 0.1 eV. Its bands overlap so little that this average may be what gives it most of them, so they and the Sommerfeld coefficient are only rough.", "The formation energy is relative to hcp Y (ferromagnetic in r²SCAN, unlike the real metal; the moments lower that metal by about 40 meV per Y atom), hcp Sc (ferromagnetic in r²SCAN, unlike the real metal; the moments lower that metal by about 40 meV per Sc atom), grey Sn and graphite.", "No lower state came from starting with parallel spins.", "It has no gap, as the valence and conduction bands overlap, by at least 0.16 eV.", "With spin–orbit coupling it has no gap, as the valence and conduction bands overlap by at least 0.16 eV. Without it there is none, as they overlap by at least 0.16 eV. The two overlaps come from different k-points, so a change in them needn't all be the coupling's.", "Its bands, in r²SCAN, touch or overlap only slightly, and that functional can close a real gap."]}, "run_times": {"relaxation_and_ground_state": ["The learned potential PET-MAD, first guess at the structure, which DFT may not use (7 atoms): 12 s on 4 vCPUs (AMD EPYC).", "r²SCAN single point, 5 runs (7 atoms): from 9 s (240 k-points, light settings) to 17 s (512 k-points) on 4 vCPUs (AMD EPYC), summing to 68 s.", "r²SCAN relaxation (7 atoms, 144 k-points, 6 steps): 16 s on 4 vCPUs (AMD EPYC).", "r²SCAN relaxation (7 atoms, 240 k-points, 3 steps): 7 s on 16 vCPUs (AMD EPYC).", "r²SCAN single point with band energies, 2 runs (7 atoms, 243 k-points): 8 s (bands at 215 k-points) and 16 s (bands at 713 k-points) on 16 vCPUs (AMD EPYC).", "r²SCAN single point with band energies, 2 runs (7 atoms, 243 k-points): 15 s (bands at 41 k-points) and 16 s (bands at 36 k-points) on 4 vCPUs (AMD EPYC).", "r²SCAN single point with density of states (7 atoms, 144 k-points, 1,152-point k-mesh for the density of states): 8 s on 16 vCPUs (AMD EPYC).", "r²SCAN+SOC single point with density of states (7 atoms, 144 k-points, 1,152-point k-mesh for the density of states): 58 s on 16 vCPUs (AMD EPYC).", "r²SCAN+SOC single point with band energies (7 atoms, 144 k-points, bands at 11 k-points): 9 s on 16 vCPUs (AMD EPYC).", "Together these used 37 vCPU-minutes."]}}